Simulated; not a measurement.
{"formula": "Tm5Si2Sb2", "space_group": "Cmce", "property": "vacancy", "of": {"defect": "Tm vacancy", "site": ["Tm", "4a", 0, 0, 0], "charge": 0}, "method": {"name": "r²SCAN supercell, relaxed in a fixed cell", "program": "our DFT code", "known_error": "In 25 pure metals the vacancy's energy was 0.3 eV from the measured one on average and up to 1.1 eV off; no alloy or metallic compound was checked, and of magnetic compounds only two oxides, whose O vacancies were 0.3 and 0.9 eV too high."}, "notes": ["It is in a supercell of 54 atoms that repeats every 10.9 Å.", "Its cell was run without spin, so no moment was looked for.", "The 4f electrons of Tm are held in the core, so their moments are left out, and their number can't change beside a vacancy.", "In the compound the chemical potential of Tm is at most its element's, and wherever it is lower, the vacancy costs less by as much.", "An element's sites are numbered in the order in which the structure lists them.", "The values leave out spin–orbit coupling.", "The remaining notes are on the crystal's structure and ground state.", "Tm is calculated as trivalent, with its 4f electrons held in the core, so their moment and levels are left out. Its PAW file is pslibrary's, regenerated with an added f projector that was set by agreement with VASP.", "The ground state's values with spin–orbit coupling are our DFT code's without it, plus the changes that VASP finds in r²SCAN, since our DFT code can't add it with our PAW files that hold 4f electrons in the core."], "values": {"formation_energy_with_its_atom_put_in_its_element_eV": 1.75, "the_same_with_no_atom_moved_eV": 2.28, "element_as": "hcp Tm (space group P6_3/mmc, with weak ferromagnetic 5d moments in r²SCAN; another order or stacking of that metal may lie slightly lower)", "change_of_net_moment_without_4f_moments_muB": null}, "structure": {"cell": {"a": 14.833, "b": 7.727, "c": 7.749}, "sites": [["Tm", "4a", 0, 0, 0], ["Tm", "16g", 0.1249, 0.1641, 0.336], ["Si", "8f", 0, 0.1349, 0.6338], ["Sb", "8d", 0.2051, 0, 0]], "relaxed_in": "r²SCAN", "starting_structure": "a measured one from the Crystallography Open Database"}, "ground_state": {"method": "r²SCAN", "program": "our DFT code", "energy_above_hull_meV_per_atom": 0, "magnetic_order_without_4f_moments": "none"}, "notes_on_the_results": {"notes": ["Of the sites that DFT relaxed, the cheapest is Tm1.", "Relaxing moves the nearest atoms: 4 Si by 0.13 Å outwards on average; 2 Sb by 0.04 Å outwards; 8 Tm by 0.13 Å inwards.", "A learned potential (PET-OMat) gave DFT its first guesses, and found no other low minimum by pushing the atoms around this vacancy. Also relaxed: Tm2, 0.72 eV higher (its largest move is Tm's 0.19 Å). That comparison is only on the relaxation's coarser k-points.", "The remaining notes are on the crystal's structure and ground state.", "In r²SCAN the crystal came out without moments, but a metal with much Tm can have a lower state with weak 5d moments, as the element has. The crystal's height above the hull, if any, would then be slightly too high."]}, "run_times": {"this_property": ["The learned potential PET-OMat, relaxations of a supercell with a vacancy (53 atoms, 2 defect positions): 41 s on 16 vCPUs (AMD EPYC).", "Our DFT code, r²SCAN relaxation in a fixed cell, 3 runs (12 k-points): from 34 s (54 atoms, 4 steps) to 70 s (53 atoms, 5 steps) on 16 vCPUs (Intel Xeon), summing to 2.4 min.", "Our DFT code, r²SCAN single point, 4 runs: from 29 s (53 atoms, 12 k-points) to 1.9 min (53 atoms, 120 k-points) on 16 vCPUs (Intel Xeon), summing to 5.6 min.", "Our DFT code, r²SCAN single point (18 atoms, 36 k-points): 30 s on 4 vCPUs (Intel Xeon).", "Together these used 2.3 vCPU-hours.", "Its runs, timed or not, include those on the perfect crystal, but not any shared ones behind its element's energy."]}}